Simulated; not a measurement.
{"material": "amorphous SiO₂/largely crystalline HfO₂ with an oxide layer of 50% Al and 50% Bi", "family": "dipole layers between amorphous silica and largely crystalline hafnia", "design": {"dopant": "Bi", "codopant": "Al", "share": 50}, "added_cations_1e14_per_cm2": {"Al": 3.63, "Bi": 3.63}, "method": "Learned potentials made this structure. NEP89 quenched the two films, and PET-MAD relaxed them, and then, with every mass set to 25 u, melted the middle of the stack at 5000 K, held it at 3200 K for 4.5 ps, cooled it to 1400 K in 9 ps and then to 100 K, and relaxed it. r²SCAN at 500 eV (PAW, Γ point, dipole correction) then relaxed it for up to 12 steps, towards 0.12 eV/Å. Atoms tagged 0 stayed where the potentials put them, and those tagged 2 moved as one body. The undoped stacks' and crystalline oxides' values were calculated beforehand in the DFT code, with the same PAW files. A threshold shift is the vacuum step of a blank, which is the same stack with a layer of HfO₂, less this stack's.", "check_against_measurements": "This method missed its check: for six elements, differences between mean shifts were 0.32 V off, where 0.25 was allowed and predicting no change gives 0.44. That supports a large change's direction, and not its size. The other quantities are unchecked. Measured with Al alone, in other stacks: +40 mV for each 10¹⁴/cm² (Suarez-Segovia et al., IEEE Electron Device Letters), and +0.12 V for 0.56 nm of its oxide (Zheng et al., IEEE Transactions on Electron Devices, 2022). No measured shift was compared for Bi.", "limits": "There is no silicon channel, gate metal or fixed charge, and the layer was put at the interface by hand. The potentials have no explicit long-range electrostatics. PET-MAD's energies favour large dipoles more than r²SCAN's do, so it probably exaggerates differences between layers. The slab's free faces can set its gap. The melt's height is fixed by an assumed volume for each oxide, which the added thickness mostly repeats.", "note": "This is one small glass. Its step scatters from glass to glass by 0.6 to 1.2 V, depending on the layer, so only the mean of many is a prediction. A state's shares are as the DFT code divides it among the atoms, and another division would give other shares.", "zero_of_the_shifts": "The blank only adds HfO₂ to HfO₂, which should shift nothing, yet its vacuum step lies 0.26 ± 0.05 V from that of the stack with no layer, for an unknown cause. So the zero of these shifts is unsure by about that much, and those from the blank were mostly more negative than the measured ones.", "threshold_shift_of_all_cells_V": {"mean": -0.333, "standard_error": 0.073, "cells": 126, "mean_from_the_stack_with_no_layer": -0.07}, "r2SCAN": {"vacuum_step_hafnia_less_silica_eV": -0.65, "slab_gap_eV": 3.352, "highest_filled_state_shares": {"O": 0.82, "Si": 0.0, "Hf": 0.03, "Bi": 0.14, "Al": 0.01}, "lowest_empty_state_shares": {"O": 0.41, "Si": 0.02, "Hf": 0.01, "Bi": 0.54, "Al": 0.01}, "threshold_shift_V": 0.196, "largest_force_left_eV_per_angstrom": 0.119, "dopants": {"Al": {"effective_coordination_number": 4.16, "oxygen_bond_angstrom": 1.799, "share_of_its_oxygens_on_Si": 0.2, "share_of_its_oxygens_on_Hf": 0.73}, "Bi": {"effective_coordination_number": 3.46, "oxygen_bond_angstrom": 2.176, "share_of_its_oxygens_on_Si": 0.23, "share_of_its_oxygens_on_Hf": 0.62}}, "Si_O_Si_bridges": 42, "oxygens_on_one_Si": 12, "O_O_bonds": 0}, "structure_from_the_learned_potentials": {"cell_angstrom": [10.5, 10.5, 29.0], "elements": "O O Si Si Si O O O Si O O Si O O Si O Si O Si Si O O O O O Si O Si O O O O Si O Si Si O O Si O O O O Si O O O O O O Si O O Si O O O O O O Si O Si O Si Si O O O Si Si O O O O O O O Hf O O Hf O Hf O Hf Hf O Hf O Hf Hf O O Hf O O O Hf O O O O O O Hf O O Hf O O Hf O O Hf O Hf O Hf O Hf Hf Hf O Hf O Hf O O O Hf O O O O O O O O O Hf O O Hf O Bi Bi Al Al Al O O O O O O Bi O O Al Bi O O O", "tags": "11100011100110011011101000011110000000100010011110101111001111101011100022111121112122111221121122212221122111211111211112212211121212112211111211111111111111111111", "positions_angstrom": [[5.295, 8.797, 10.342], [9.851, 0.939, 10.116], [0.817, 6.592, 10.88], [5.177, 0.056, 6.775], [10.236, 8.836, 7.161], [8.065, 0.122, 8.474], [5.227, 1.678, 13.276], [1.765, 2.145, 10.267], [6.553, 1.437, 12.413], [1.141, 4.42, 7.555], [4.697, 5.555, 5.595], [1.654, 4.853, 13.089], [3.384, 9.944, 13.02], [2.021, 5.082, 5.19], [1.091, 3.98, 5.988], [1.115, 5.139, 11.572], [5.671, 7.889, 11.618], [6.965, 6.523, 6.738], [9.153, 10.131, 9.54], [4.611, 4.159, 9.237], [1.086, 6.378, 9.292], [5.476, 10.496, 8.338], [8.085, 6.928, 9.081], [4.266, 1.364, 6.376], [8.49, 2.088, 6.746], [3.159, 6.142, 5.72], [2.283, 10.496, 5.405], [5.223, 10.364, 9.947], [1.564, 7.878, 11.484], [3.192, 4.91, 9.341], [4.135, 2.615, 8.983], [9.384, 10.019, 6.365], [2.674, 8.983, 5.918], [4.204, 9.258, 6.496], [2.622, 1.268, 6.388], [8.585, 3.684, 6.402], [8.774, 4.814, 7.582], [2.877, 6.382, 7.308], [2.927, 1.555, 9.305], [6.706, 0.15, 6.169], [2.934, 7.616, 5.037], [1.292, 8.655, 6.75], [4.946, 7.341, 15.008], [8.154, 0.487, 6.896], [1.854, 2.555, 5.81], [8.502, 9.131, 10.639], [3.675, 0.375, 10.14], [7.771, 0.94, 13.53], [5.147, 4.368, 10.773], [9.471, 7.399, 6.968], [4.71, 5.163, 12.165], [7.084, 4.106, 5.811], [7.086, 7.109, 11.41], [0.507, 1.485, 11.095], [6.21, 0.637, 11.005], [9.659, 9.916, 15.512], [10.009, 3.853, 5.556], [5.543, 4.683, 7.958], [5.885, 8.797, 12.944], [9.708, 6.829, 11.15], [8.375, 7.5, 10.542], [5.868, 5.008, 13.281], [6.154, 8.232, 14.435], [2.164, 1.002, 7.948], [7.036, 5.442, 14.33], [2.068, 5.464, 8.371], [10.328, 2.627, 11.984], [4.549, 6.742, 11.797], [7.352, 2.783, 12.009], [8.352, 6.4, 7.601], [6.032, 5.204, 6.485], [10.206, 9.215, 8.742], [9.372, 3.274, 22.319], [1.866, 10.134, 21.7], [6.765, 2.099, 21.921], [6.597, 5.178, 15.868], [1.116, 8.991, 14.059], [9.457, 6.911, 18.817], [3.308, 8.535, 22.148], [2.207, 3.137, 18.009], [7.608, 0.823, 19.947], [0.628, 2.889, 16.048], [9.95, 8.618, 23.963], [5.805, 3.566, 20.947], [1.896, 1.539, 23.625], [3.077, 1.498, 21.962], [6.225, 9.879, 17.406], [4.957, 5.614, 21.137], [8.884, 2.914, 13.246], [4.126, 3.316, 22.115], [8.683, 1.355, 22.114], [0.842, 0.068, 19.981], [6.666, 6.621, 18.264], [6.807, 4.69, 22.859], [5.972, 0.03, 21.069], [9.453, 2.15, 15.09], [9.763, 6.968, 22.078], [7.209, 7.681, 23.89], [5.934, 6.554, 22.938], [0.589, 8.616, 19.592], [9.877, 10.109, 21.824], [1.501, 3.49, 21.825], [1.977, 8.586, 23.779], [10.012, 7.264, 16.048], [10.435, 0.112, 18.154], [0.623, 6.861, 23.538], [1.72, 6.75, 21.84], [2.117, 1.78, 20.185], [5.52, 7.269, 19.899], [2.232, 4.961, 19.938], [1.889, 4.965, 23.848], [2.898, 8.49, 18.25], [10.103, 4.885, 20.278], [1.228, 3.633, 14.081], [8.758, 1.131, 18.398], [5.9, 9.292, 19.427], [8.716, 5.178, 22.08], [1.709, 1.163, 15.461], [0.792, 3.302, 19.658], [1.472, 8.996, 16.8], [0.719, 6.58, 19.95], [3.02, 5.111, 22.139], [0.508, 3.323, 23.519], [7.578, 1.08, 16.761], [8.379, 8.477, 22.485], [9.892, 1.358, 23.807], [3.698, 1.747, 18.628], [1.642, 6.802, 18.196], [2.651, 10.388, 18.829], [7.376, 10.271, 22.483], [5.175, 6.347, 16.751], [9.913, 5.148, 23.86], [6.711, 9.405, 15.414], [5.393, 8.326, 21.701], [7.397, 6.951, 21.36], [3.627, 5.066, 16.682], [3.938, 6.701, 23.2], [4.304, 10.458, 22.386], [4.659, 8.474, 17.273], [7.516, 4.45, 20.219], [9.947, 8.576, 17.657], [3.372, 8.106, 20.21], [10.01, 2.791, 17.955], [0.684, 10.208, 23.413], [4.72, 1.477, 20.371], [8.284, 5.206, 18.323], [1.731, 6.364, 15.976], [8.351, 0.602, 15.228], [1.872, 9.27, 12.474], [3.354, 4.744, 18.474], [4.631, 3.613, 19.086], [4.942, 0.868, 17.434], [4.191, 6.381, 18.632], [0.556, 4.77, 16.499], [1.05, 6.196, 13.829], [8.194, 9.439, 17.974], [3.143, 1.419, 13.37], [7.358, 7.082, 14.266], [10.052, 1.695, 20.321], [0.972, 10.062, 15.476], [9.836, 7.724, 14.028], [8.431, 4.736, 13.913], [1.076, 0.28, 11.986], [3.294, 4.69, 12.85]]}, "structure_after_r2SCAN": {"cell_angstrom": [10.5, 10.5, 29.0], "elements": "O O Si Si Si O O O Si O O Si O O Si O Si O Si Si O O O O O Si O Si O O O O Si O Si Si O O Si O O O O Si O O O O O O Si O O Si O O O O O O Si O Si O Si Si O O O Si Si O O O O O O O Hf O O Hf O Hf O Hf Hf O Hf O Hf Hf O O Hf O O O Hf O O O O O O Hf O O Hf O O Hf O O Hf O Hf O Hf O Hf Hf Hf O Hf O Hf O O O Hf O O O O O O O O O Hf O O Hf O Bi Bi Al Al Al O O O O O O Bi O O Al Bi O O O", "tags": "11100011100110011011101000011110000000100010011110101111001111101011100022111121112122111221121122212221122111211111211112212211121212112211111211111111111111111111", "positions_angstrom": [[5.284, 8.75, 10.289], [9.843, 0.904, 10.144], [0.81, 6.534, 10.849], [5.177, 0.056, 6.775], [10.236, 8.836, 7.161], [8.065, 0.122, 8.474], [5.241, 1.616, 13.244], [1.766, 2.126, 10.254], [6.559, 1.366, 12.376], [1.141, 4.42, 7.555], [4.697, 5.555, 5.595], [1.661, 4.776, 13.01], [3.42, 9.854, 12.969], [2.021, 5.082, 5.19], [1.091, 3.98, 5.988], [1.136, 5.063, 11.488], [5.667, 7.841, 11.56], [6.965, 6.523, 6.738], [9.143, 10.11, 9.543], [4.607, 4.14, 9.214], [1.067, 6.375, 9.257], [5.476, 10.496, 8.338], [8.082, 6.926, 9.07], [4.266, 1.364, 6.376], [8.49, 2.088, 6.746], [3.159, 6.142, 5.72], [2.283, 10.496, 5.405], [5.214, 10.326, 9.932], [1.563, 7.816, 11.446], [3.19, 4.894, 9.332], [4.123, 2.603, 8.952], [9.384, 10.019, 6.365], [2.674, 8.983, 5.918], [4.204, 9.258, 6.496], [2.622, 1.268, 6.388], [8.585, 3.684, 6.402], [8.774, 4.814, 7.582], [2.877, 6.382, 7.308], [2.932, 1.543, 9.301], [6.706, 0.15, 6.169], [2.934, 7.616, 5.037], [1.292, 8.655, 6.75], [4.962, 7.23, 14.893], [8.154, 0.487, 6.896], [1.854, 2.555, 5.81], [8.508, 9.091, 10.638], [3.677, 0.361, 10.133], [7.778, 0.858, 13.468], [5.16, 4.326, 10.736], [9.471, 7.399, 6.968], [4.715, 5.12, 12.114], [7.084, 4.106, 5.811], [7.078, 7.052, 11.371], [0.532, 1.441, 11.086], [6.221, 0.573, 10.971], [9.659, 9.815, 15.424], [10.009, 3.853, 5.556], [5.543, 4.683, 7.958], [5.905, 8.748, 12.88], [9.702, 6.764, 11.135], [8.379, 7.462, 10.537], [5.892, 4.946, 13.202], [6.17, 8.14, 14.352], [2.164, 1.002, 7.948], [7.063, 5.361, 14.244], [2.068, 5.464, 8.371], [10.374, 2.574, 11.996], [4.546, 6.698, 11.748], [7.363, 2.705, 11.956], [8.352, 6.4, 7.601], [6.032, 5.204, 6.485], [10.206, 9.215, 8.742], [9.36, 3.144, 22.172], [1.854, 10.004, 21.554], [6.751, 1.961, 21.782], [6.616, 5.06, 15.771], [1.124, 8.908, 13.991], [9.456, 6.793, 18.688], [3.296, 8.404, 22.002], [2.202, 3.016, 17.849], [7.58, 0.705, 19.802], [0.662, 2.804, 15.977], [9.938, 8.488, 23.817], [5.798, 3.436, 20.813], [1.884, 1.409, 23.478], [3.065, 1.368, 21.816], [6.223, 9.775, 17.299], [4.957, 5.491, 21.003], [8.883, 2.83, 13.199], [4.114, 3.186, 21.968], [8.671, 1.225, 21.968], [0.835, -0.057, 19.838], [6.682, 6.514, 18.121], [6.795, 4.56, 22.713], [5.954, -0.094, 20.935], [9.475, 2.048, 15.019], [9.75, 6.838, 21.931], [7.197, 7.551, 23.743], [5.922, 6.424, 22.792], [0.574, 8.495, 19.451], [9.865, 9.979, 21.677], [1.489, 3.36, 21.679], [1.965, 8.456, 23.632], [10.006, 7.156, 15.938], [10.445, 0.011, 18.013], [0.611, 6.73, 23.392], [1.708, 6.62, 21.693], [2.106, 1.67, 20.036], [5.539, 7.137, 19.766], [2.229, 4.831, 19.788], [1.877, 4.835, 23.701], [2.914, 8.388, 18.122], [10.099, 4.765, 20.125], [1.292, 3.562, 14.035], [8.758, 1.023, 18.281], [5.882, 9.161, 19.296], [8.704, 5.048, 21.933], [1.72, 1.057, 15.399], [0.779, 3.184, 19.526], [1.47, 8.88, 16.698], [0.725, 6.461, 19.806], [3.008, 4.981, 21.993], [0.496, 3.192, 23.373], [7.566, 0.985, 16.658], [8.367, 8.347, 22.338], [9.88, 1.227, 23.66], [3.692, 1.632, 18.492], [1.667, 6.686, 18.066], [2.655, 10.267, 18.717], [7.364, 10.141, 22.336], [5.18, 6.224, 16.63], [9.901, 5.018, 23.713], [6.729, 9.3, 15.334], [5.381, 8.196, 21.555], [7.385, 6.825, 21.206], [3.628, 4.95, 16.539], [3.926, 6.571, 23.054], [4.292, 10.328, 22.24], [4.669, 8.348, 17.146], [7.507, 4.316, 20.064], [9.938, 8.472, 17.538], [3.349, 7.971, 20.072], [10.015, 2.675, 17.832], [0.672, 10.077, 23.266], [4.702, 1.352, 20.235], [8.297, 5.093, 18.176], [1.724, 6.267, 15.867], [8.366, 0.515, 15.146], [1.9, 9.199, 12.43], [3.355, 4.629, 18.332], [4.622, 3.494, 18.952], [4.927, 0.752, 17.299], [4.212, 6.243, 18.507], [0.548, 4.687, 16.428], [0.99, 6.1, 13.727], [8.194, 9.344, 17.876], [3.163, 1.326, 13.347], [7.378, 6.998, 14.184], [10.036, 1.566, 20.178], [0.968, 9.969, 15.404], [9.835, 7.658, 13.931], [8.462, 4.662, 13.84], [1.132, 0.228, 11.944], [3.305, 4.65, 12.795]]}, "run_times": ["melt and quench of 2 cells with the learned potential PET-MAD, 64 runs (164 atoms): 3,528 to 5,524 s each on 4 vCPUs (AMD EPYC).", "r²SCAN relaxation, 128 runs (164 atoms): 132 to 892 s each on 16 vCPUs (AMD EPYC, Intel Xeon).", "HSE06 single point, 4 runs (164 atoms): 434 to 742 s each on 16 vCPUs (AMD EPYC, Intel Xeon)."]}